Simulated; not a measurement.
{"formula": "Na2PaPuSe4", "space_group": "P2/m", "property": "plasma frequency and Fermi velocity", "method": {"name": "r²SCAN+rVV10", "program": "The DFT code and BoltzTraP2 26.3.1", "known_error": "In our tests on 28 metals, its plasma frequencies missed the measured ones by 13% in the median and were mostly too high, most of all in the magnets Fe and FeSn, at 1.7 and 2.6 times the measured."}, "notes": ["BoltzTraP2 interpolated the bands from 732 irreducible k-points. The sums over the Fermi surface are at 300 K, without spin–orbit coupling. The plasma frequency is Drude's, unscreened. All electrons are taken to have one mean free path λ, which isn't calculated. Correlations that make electrons heavier are left out.", "In reality an actinide's 5f bands are much changed by spin–orbit coupling and by correlation, which are left out, so these figures are only a rough guide wherever those bands reach the Fermi level.", "These are the figures of the magnetic order that is given, and can change much with that order.", "The remaining notes are on the crystal's structure and ground state.", "Few compounds of Pa have been made, so a missing competing phase is likelier than usual.", "A partly filled 5f shell has several states in r²SCAN, and a calculation can end in one that is up to 0.1 eV per atom above the lowest, with another gap and another ranking of the magnetic orders.", "The ground state's moments on protactinium and plutonium are the spins alone, without the orbital moments that spin–orbit coupling brings. The real moments on protactinium and plutonium, and their order, may be quite different, or they may vanish.", "r²SCAN puts the filled 5f levels of protactinium and plutonium too high and the empty ones too low, which can close a gap, and then makes its magnetic order unreliable.", "r²SCAN+rVV10 can give a metal moments that are too large, or that the real one lacks, and can choose the wrong order."], "caution": "The crystal's structure or ground state is in some doubt; see the notes after the results.", "structure": {"cell": {"a": 7.23, "b": 4.156, "c": 7.342, "beta": 108.96}, "sites": [["Na", "1a", 0, 0, 0], ["Na", "1e", 0.5, 0.5, 0], ["Pa", "1f", 0, 0.5, 0.5], ["Pu", "1g", 0.5, 0, 0.5], ["Se", "2m", 0.2414, 0, 0.7396], ["Se", "2n", 0.2467, 0.5, 0.2593]], "relaxed_in": "r²SCAN+rVV10", "starting_structure": "a calculated one from the Alexandria database"}, "values": {"plasma_frequency_eV": 0.84, "rms_fermi_velocity_1e5_m_per_s": 1.36, "resistivity_times_mean_free_path_1e-16_ohm_m2": 102, "lowest_plasma_frequency_eV": 0.48, "highest_plasma_frequency_eV": 1.18, "resistivity_times_mean_free_path_along_best_axis_1e-16_ohm_m2": 49.4, "resistivity_times_mean_free_path_along_worst_axis_1e-16_ohm_m2": 272, "spin_polarisation_of_current_percent": 100}, "ground_state": {"method": "r²SCAN+rVV10", "program": "dft", "energy_above_hull_meV_per_atom": 24, "magnetic_order": "ferromagnetic", "kind_of_order_is_decided_in_this_method": false}, "notes_on_the_results": {"notes": ["The plasma frequency is 1.18 eV along b, 0.68 at 18° from the normal to the ab plane and 0.48 at 18° from a, with a root mean square of 0.84.", "The resistivity times λ is 49.4 × 10⁻¹⁶ Ω m² along b, 178 at 14° from [101] and 272 at 15° from [10−1], with a harmonic mean of 102.", "The mean plasma frequency is 0.84 eV for the majority spin and 0.00 eV for the minority spin, which add in squares. In these sums the two spins have 0.37 and 0.00 states per eV and atom. With one relaxation time, the current's spin polarisation is 100%, in favour of the majority spin.", "The remaining notes are on the crystal's structure and ground state.", "The magnetic order is undecided, since the lowest states are too close to rank with confidence."]}, "run_times": {"this_property": ["r²SCAN+rVV10 single point with band energies, 5 runs (8 atoms, 504 k-points, spin-polarised): from 1.8 min (bands at 320 k-points) to 3.3 min (bands at 275 k-points) on 16 vCPUs (Intel Xeon), summing to 13 min.", "BoltzTraP2, band interpolation and Boltzmann transport, 3 runs (8 atoms): from 3 s (8 bands, 104 irreducible k-points) to 5 s (10 bands, 732 irreducible k-points) on 4 vCPUs (Intel Xeon), summing to 11 s.", "Together these used 3.4 vCPU-hours."]}}